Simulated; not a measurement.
{"formula": "ZnCrSnF6", "space_group": "Cc", "property": "magnetic ordering temperature, exchange couplings and magnons", "method": {"name": "r²SCAN+U (U = 1 eV on Cr) fit to collinear orders' energies, with a classical Monte Carlo", "program": "The DFT code and UppASD 6.0.2", "known_error": "On oxides and fluorides with a U it was mostly too low, and came within a quarter of the measured ordering temperature for 7 of 9 in our first test but only 1 of 11 in a second, where it gave 0.1 to 2 times the measured one, and it was far too high for a ferromagnetic iodide."}, "notes": ["These values belong to the calculated collinear order, which may well not be the real one, and another order would have others.", "The couplings are from the energies of collinear orders, with the relaxed crystal held. 15 runs were made, in cells of up to 36 atoms. The k-meshes have 16 to 40 points.", "The model leaves out anisotropy, which can hold a collinear order against a small gain.", "The Curie–Weiss temperature is much rougher than an ordering temperature, and can have the wrong sign where couplings compete.", "A coupling's neighbours are the number of such pairs that an atom of its first site has, on average.", "With the same couplings, quantum spins S would have mean-field and Curie–Weiss temperatures (S + 1)/S times as large as these classical ones.", "With a U the couplings and magnons may still be too strong. Classical spins order too low, which can hide that in the temperature.", "The values leave out spin–orbit coupling.", "The remaining notes are on the crystal's structure and ground state.", "In our tests on five chlorides and bromides, the gap in r²SCAN with a U was up to 1.5 eV too narrow. We have tested no fluoride, whose gap may be several eV too narrow.", "r²SCAN+U can choose the wrong magnetic order, or give one to a crystal that really has none.", "With a U, an order of the d orbitals can distort a crystal far more than it really does."], "caution": "The crystal's structure or ground state is in some doubt; see the notes after the results.", "values": {"curie_temperature_K": null, "mean_field_temperature_K": null, "curie_weiss_temperature_K": 0.45, "model_keeps_the_order": false, "magnon_bandwidth_meV": null, "mean_spins_with_what_they_induce_μB": {"Cr": 4.0}, "chief_couplings": [{"pair": "Cr–Cr", "distance_Å": 5.25, "neighbours": 2, "J_meV": -0.01}, {"pair": "Cr–Cr", "distance_Å": 5.74, "neighbours": 2, "J_meV": 0.0}, {"pair": "Cr–Cr", "distance_Å": 5.94, "neighbours": 2, "J_meV": 0.02}, {"pair": "Cr–Cr", "distance_Å": 5.94, "neighbours": 2, "J_meV": -0.01}, {"pair": "Cr–Cr", "distance_Å": 6.08, "neighbours": 2, "J_meV": 0.03}, {"pair": "Cr–Cr", "distance_Å": 6.08, "neighbours": 2, "J_meV": -0.01}, {"pair": "Cr–Cr", "distance_Å": 7.79, "neighbours": 2, "J_meV": 0.05}]}, "structure": {"cell": {"a": 5.248, "b": 10.668, "c": 9.933, "beta": 94.32}, "sites": [["Zn", "4a", 0, 0.1371, 0], ["Cr", "4a", 0.016, 0.1646, 0.4784], ["Sn", "4a", 0.0187, 0.496, 0.2301], ["F", "4a", 0.172, 0.0091, 0.4158], ["F", "4a", 0.1947, 0.3692, 0.8655], ["F", "4a", 0.2281, 0.3589, 0.3506], ["F", "4a", 0.3374, 0.2167, 0.5781], ["F", "4a", 0.3414, 0.1951, 0.0593], ["F", "4a", 0.363, 0.4893, 0.6248]], "relaxed_in": "r²SCAN+U (U = 1 eV on Cr)", "starting_structure": "a calculated one from the Alexandria database"}, "ground_state": {"method": "r²SCAN+U", "program": "dft", "energy_above_hull_meV_per_atom": 106, "magnetic_order": "ferromagnetic", "kind_of_order_is_decided_in_this_method": false}, "notes_on_the_results": {"notes": ["They are fitted to E = −Σ J e·e over pairs of unit vectors, so a positive J favours parallel spins. There are 7 couplings, out to 7.8 Å, which take in those of longer bonds. The fit misses the energies by 0.00 meV per spin, where those energies span 0.16 meV per spin.", "All of one atom's couplings add up to: Cr +0.12 meV.", "Cooled in UppASD, the model ends in a spiral with a period of about 8.2 Å, 0.04 meV per spin below this order. That gain is 40.8% of the cooled state's energy. In that state the Cr–Cr pairs at 5.94 Å that are parallel in this order have a mean cosine of −0.34, and the Cr–Cr pairs at 6.08 Å that are parallel in this order have a mean cosine of +0.10.", "In a classical Monte Carlo (UppASD) the cooled state orders at 0.48 K, against 0.74 K in mean field. Since that state isn't the collinear order that was calculated, neither of its temperatures is given as a value.", "The remaining notes are on the crystal's structure and ground state.", "The crystal's relaxation moved far from the starting structure.", "The crystal's relaxation began in space group P-31c with 18 atoms in the primitive cell, and didn't keep that symmetry.", "The magnetic order is undecided, since the lowest states are too close to rank with confidence.", "The gap depends on the order: in r²SCAN+U and on the same k-points, another state, with opposed spins and no net moment, has a gap that is 0.13 eV wider."]}, "run_times": {"this_property": ["r²SCAN+U single point, 14 runs (spin-polarised): from 13 s (18 atoms, 40 k-points) to 29 s (36 atoms, 24 k-points) on 16 vCPUs (AMD EPYC), summing to 5.2 min.", "r²SCAN+U single point (18 atoms, 40 k-points, spin-polarised): 26 s on 4 vCPUs (AMD EPYC).", "UppASD, classical Heisenberg Monte Carlo temperature scan with the model's ground state (2 spins and 14 couplings per cell, supercells of some thousands of spins): 24 s on 16 vCPUs (AMD EPYC).", "Together these used 91 vCPU-minutes."]}}